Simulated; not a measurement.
{"formula": "FeRh6Ga5", "space_group": "Cmmm", "property": "relaxed structure and formation energy", "method": {"name": "r²SCAN", "program": "dft", "known_error": "On magnetic metals in our tests, it missed measured formation enthalpies by 0.08 eV per atom and volumes by 2% on average. Its competing phases and elements may have used any of our builds. Put on one zero, their energies agreed within 0.13 meV per atom in nine of ten, but about one magnetic run in fifty ended in another state."}, "notes": ["A learned potential took the relaxation's first steps, and DFT finished it. No distortion of lower symmetry was looked for, except any that an order of spins or orbitals brings, so the crystal may be unstable against one.", "The hull is built from a list of measured and predicted phases of these elements, in the same method. Most of those were relaxed by a learned potential and then loosely by DFT, which in a few left the potential's cell as it was.", "In our tests the cohesive energies of 22 transition metals missed by 0.4 eV per atom on average, and a compound carries its elements' errors in proportion.", "The states at the Fermi level are averaged over about 0.1 eV.", "A label such as Rh1 counts that element's sites, in the structure's order.", "The formation energy is relative to ferromagnetic bcc Fe, fcc Rh and α-Ga.", "Our list of phases has no other structure of this formula, so none was compared.", "r²SCAN puts the magnetic metals Cr, Fe and Co too low in energy beside many of their compounds, so one that has been made can seem unstable, most of all where that element is among its competing phases. In our tests, the formation energies of CoSb, Co₂P, Zr₂Co, HfCo₂, FeGe, FeSi and Cr₃Si lay about 0.1 to 0.2 eV per atom above measured ones, but those of Pt's alloys with Cr or Fe (CrPt₃, FePt, FePt₃ and Fe₃Pt) lay about as far below.", "r²SCAN can give a metal moments that are too large, or that the real one lacks, and can choose the wrong order."], "structure": {"cell": {"a": 4.239, "b": 12.746, "c": 5.985}, "sites": [["Fe", "2a", 0, 0, 0], ["Rh", "4l", 0, 0.5, 0.2529], ["Rh", "8n", 0, 0.1679, 0.2506], ["Ga", "2d", 0, 0, 0.5], ["Ga", "4i", 0, 0.337, 0], ["Ga", "4j", 0, 0.3334, 0.5]], "relaxed_in": "r²SCAN", "before_relaxation": {"source": "a calculated one from the Alexandria database", "space_group": "Cmmm", "cell": {"a": 4.282, "b": 12.858, "c": 6.056}, "sites": [["Fe", "2a", 0, 0, 0], ["Rh", "4l", 0, 0.5, 0.2535], ["Rh", "8n", 0, 0.1679, 0.2503], ["Ga", "2d", 0, 0, 0.5], ["Ga", "4i", 0, 0.3375, 0], ["Ga", "4j", 0, 0.3333, 0.5]]}}, "values": {"formation_energy_eV_per_atom": -0.671, "energy_above_hull_meV_per_atom": 0, "cohesive_energy_eV_per_atom": 4.96, "band_gap_eV": 0.0, "states_at_fermi_level_per_eV_per_atom": 0.31, "unenhanced_sommerfeld_coefficient_mJ_per_K2_per_mol_of_atoms": 0.72, "density_g_per_cm3": 10.5, "volume_Å3_per_atom": 13.47, "magnetic_order": "antiferromagnetic", "kind_of_order_is_decided_in_this_method": true, "net_moment_μB_per_formula_unit": 0.0, "dimensions_of_bonding": 3, "is_polar": false, "nearest_neighbours_Å": {"Rh–Ga": 2.57, "Fe–Rh": 2.6}, "neighbours": {"Fe": "8 Rh (4 at 2.60 and 4 at 2.61 Å) and 6 Ga (4 at 2.97 and 2 at 2.99 Å)", "Rh1": "6 Ga (2 at 2.57, 2 at 2.58 and 2 at 2.59 Å), 2 Fe at 2.60 Å and 6 Rh (1 at 2.96, 4 at 3.01 and 1 at 3.03 Å)", "Rh2": "7 Ga at 2.58 to 2.63 Å, 1 Fe at 2.61 Å and 6 Rh at 2.98 to 3.01 Å", "Ga1": "8 Rh (4 at 2.58 and 4 at 2.61 Å), 2 Fe at 2.99 Å and 4 Ga at 3.00 Å", "Ga2": "8 Rh (2 at 2.57, 4 at 2.60 and 2 at 2.63 Å), 2 Fe at 2.97 Å and 4 Ga (2 at 2.99 and 2 at 3.07 Å)", "Ga3": "8 Rh (2 at 2.58 and 6 at 2.59 Å) and 6 Ga (2 at 2.99 and 4 at 3.00 Å)"}, "lowest_mixture_of_other_formulas": [{"formula": "FeRh4Ga3", "space_group": "P4/mmm", "share_of_atoms": 0.667, "formation_energy_eV_per_atom": -0.642, "structure_is_from": "Alexandria"}, {"formula": "RhGa", "space_group": "Pm-3m", "share_of_atoms": 0.333, "formation_energy_eV_per_atom": -0.727, "structure_is_from": "the Materials Project"}], "energy_above_that_mixture_meV_per_atom": -1}, "notes_on_the_results": {"notes": ["The relaxed crystal is itself among the listed phases, one from Alexandria."]}, "run_times": {"relaxation_and_ground_state": ["The learned potential PET-OMat, first guess at the structure, which DFT may not use (12 atoms): 8 s on 4 vCPUs (AMD EPYC).", "r²SCAN single point, 11 runs: from 9 s (12 atoms, 72 k-points, spin-polarised) to 60 s (12 atoms, 384 k-points, spin-polarised, light settings) on 4 vCPUs, summing to 6.6 min.", "r²SCAN single point, 2 runs (24 atoms, spin-polarised): 37 s (192 k-points, light settings) and 47 s (270 k-points) on 16 vCPUs.", "r²SCAN single point (24 atoms, 210 k-points, spin-polarised, light settings): 4 s on one H100 GPU.", "r²SCAN relaxation (12 atoms, 216 k-points, spin-polarised, 5 steps): 4 s on one H100 GPU.", "r²SCAN single point with band energies (24 atoms, 270 k-points, bands at 150 k-points, spin-polarised): 66 s on 16 vCPUs (AMD EPYC).", "Together these used 67 vCPU-minutes and 8 s of an H100."]}}